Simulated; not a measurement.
{"formula": "Ba3LaYS6", "space_group": "R-3c", "property": "refractive index and optical absorption", "method": {"name": "r²SCAN+rVV10 by independent particles, moved to HSE06's gap, without excitons, local fields, phonons or spin–orbit coupling", "program": "dft", "known_error": "In our tests on 54 crystals with direct gaps over 1.2 eV, it missed the refractive index measured below the gap by 3% on average, while Abbe numbers were about a quarter too high, and absorption near the edge was often only half the measured."}, "notes": ["r²SCAN+rVV10 misplaces the f levels of La, so the transitions from or to them are unreliable.", "The onsets share the error of HSE06's gap. In our tests on 150 semiconductors to which it gave 1 to 4 eV, HSE06 missed the measured gap by 0.3 eV on average, and was up to about 1 eV too narrow in ionic ones.", "Coordinates of k are in the reciprocal axes of the conventional cell.", "The remaining notes are on the crystal's structure and ground state.", "The gap in r²SCAN+rVV10 is typically 20 to 30% too narrow, by our tests."], "structure": {"cell": {"a": 12.216, "c": 14.467}, "sites": [["Ba", "18e", 0.3756, 0, 0.25], ["La", "6a", 0, 0, 0.25], ["Y", "6b", 0, 0, 0], ["S", "36f", 0.0242, 0.1864, 0.3855]], "relaxed_in": "r²SCAN+rVV10", "starting_structure": "a guess, made by putting other elements into another crystal's structure, and relaxing or resizing it with learned potentials"}, "values": {"refractive_index_at_long_wavelengths": 2.28, "electronic_permittivity": 5.22, "refractive_index_at_589_nm": 2.41, "refractive_index_at_589_nm_by_polarisation": {"across c": 2.37, "along c": 2.49}, "birefringence_at_long_wavelengths": 0.086, "birefringence_at_589_nm": 0.118, "abbe_number": 13, "onset_of_direct_absorption_at_1_per_μm_eV": 3.15, "onset_above_band_gap_eV": 0.03, "onset_of_direct_absorption_at_10_per_μm_eV": 3.33, "direct_absorption_at_589_nm_per_μm": 0, "efficiency_of_an_ideal_solar_cell_0.5_μm_thick_by_direct_absorption_percent": 3.0}, "ground_state": {"method": "r²SCAN+rVV10", "program": "dft", "energy_above_hull_meV_per_atom": 0, "magnetic_order": "none"}, "notes_on_the_results": {"notes": ["Every transition is moved up by 0.56 eV, which makes the least direct gap 3.15 eV, as in HSE06. The band gap in HSE06 is 3.12 eV, and without phonons nothing is absorbed between the two.", "The transition across r²SCAN+rVV10's least direct gap, at a point near k = (0.28, 0.28, 0), is weak: its Kane energy 2|p|²/m is 0.30 eV, as a mean over polarisations (0.27 across c and 0.35 along c). The first transition at that point whose mean Kane energy is 1 eV or more lies 1.43 eV higher.", "Up to 10 eV, the mean ε₂, smoothed, has peaks of 5.6 at 4.8 eV and 8.4 at 7.0 eV.", "Sunlight (AM1.5G) offers 1.3 mA/cm² above the band gap of 3.12 eV, of which a film 500 nm thick on a mirror, with no reflection at its front, absorbs 1.2. With only the radiative loss of a perfect absorber with that gap, a film's efficiency would be 3.0%."]}, "run_times": {"this_property": ["HSE06 single point with band energies (22 atoms, 3×3×3 k-mesh, bands at 4 k-points): 44 s on 16 vCPUs (AMD EPYC).", "r²SCAN+rVV10 single point with independent-particle optics, 2 runs (22 atoms, 32 k-points): 37 s (1 k-point for the optics, 111 empty bands) and 22 min (175 empty bands) on 4 vCPUs (AMD EPYC).", "Together these used 1.7 vCPU-hours."]}}